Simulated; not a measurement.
{"formula": "Rb2KTaSe4", "space_group": "I-42m", "property": "electric field gradients and quadrupole couplings", "method": {"name": "r²SCAN+rVV10", "program": "dft", "known_error": "In our tests on 74 crystals, 83 quadrupole couplings of various elements lay typically 10% from the measured ones, and within 25% four times in five, though small ones can be far off."}, "notes": ["The gradients are for atoms at rest. Vzz is the tensor's principal value of largest size. A coupling is the size of eQVzz/h, for the isotope's tabulated quadrupole moment Q (Stone, IAEA, INDC(NDS)-0833, 2021).", "Spin–orbit coupling is left out, which can move the gradients at and beside Ta. In our tests it moved some heavy elements' by next to nothing, and Bi's in Bi₂Se₃ by over half.", "The remaining notes are on the crystal's structure and ground state.", "The gap in r²SCAN+rVV10 is typically 20 to 30% too narrow, by our tests."], "structure": {"cell": {"a": 8.242, "c": 7.935}, "sites": [["Rb", "4c", 0, 0.5, 0], ["K", "2a", 0, 0, 0], ["Ta", "2b", 0, 0, 0.5], ["Se", "8i", 0.1682, 0.1682, 0.3234]], "relaxed_in": "r²SCAN+rVV10", "starting_structure": "a calculated one from the Open Quantum Materials Database"}, "values": {"sites": {"Rb": {"Vzz_1e21_V_per_m2": -6.85, "asymmetry": 0.2, "isotope": "87Rb", "quadrupole_coupling_size_MHz": 22.1, "highest_NQR_line_MHz": 11.1}, "K": {"Vzz_1e21_V_per_m2": -2.96, "asymmetry": 0.0, "Vzz_axis": "along c", "isotope": "39K", "quadrupole_coupling_size_MHz": 4.32, "highest_NQR_line_MHz": 2.16}, "Ta": {"Vzz_1e21_V_per_m2": -1.09, "asymmetry": 0.0, "isotope": "181Ta", "quadrupole_coupling_size_MHz": 83.4, "highest_NQR_line_MHz": 17.9}, "Se": {"Vzz_1e21_V_per_m2": 1.51, "asymmetry": 0.23}}}, "ground_state": {"method": "r²SCAN+rVV10", "program": "dft", "energy_above_hull_meV_per_atom": 37, "magnetic_order": "none"}, "run_times": {"this_property": ["r²SCAN+rVV10 single point with electric field gradients (8 atoms, 192 k-points): 37 s on 4 vCPUs (Intel Xeon)."]}}